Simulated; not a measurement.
{"property": "how strain changes a hop's barrier", "host": "anatase TiO2", "formula": "TiO2", "defect": "an interstitial Zn", "symbol": "Zn_i", "method": "Plane-wave PAW DFT, in a supercell of 162 sites with one k-point away from Γ, Gaussian smearing of 0.01 eV and no symmetry, at 0 K and without vibrations, dispersion or spin–orbit coupling. The starts are the lowest form and the highest saddle of the lowest path for long-range travel that a search with elastic bands had found in r²SCAN, without strain and with an older build. r²SCAN relaxed the atoms to 0.005 eV/Å without strain, and to 0.01 at each strain of the series. The saddle, to twice those forces, came from a minimum-mode search that tested its curvature and order once but not its ends, and was mostly followed by relaxations across that mode and our own Newton steps along it. HSE06 and PBEsol each moved the atoms again, without strain. Each method has its own lattice and elastic constants, and its cutoff's middle is 570 eV in r²SCAN, 510 eV in HSE06 and 510 eV in PBEsol. Each relaxed cell was searched for lower electronic states. A strained one starts from the unstrained structure and magnetic order, so another form may come lower under strain. Dipoles come from the stress less the perfect supercell's, averaged over the defect's own symmetry. Charged formation energies have Kumagai and Oba's correction, with r²SCAN's static permittivity and its slope in the strain. Their dipoles take the band edge's own slope, in place of the program's estimated offset. A barrier is a plain difference of energies.", "known_error": "This kind missed its check against measurements. The main methods missed five measured migration volumes, all small, by 93% of their mean size on average. Only one was in a host with a gap, germanium, where r²SCAN has the right sign but over twice the size. No saddle's anisotropy was checked. A migration volume can depend on the supercell's size, mostly in oxides and Ge. In r²SCAN a larger supercell changed 13 of 77 migration volumes by over 10% and 0.5 Å³, with a median of 19% among those. Ten of them were among the 32 in oxides, and two among the five in Ge.", "definitions": "Strain and stress are positive in tension. The conventional cell's a lies along x and its b in the plane of x and y, and tensors are listed as xx, yy, zz, yz, xz and xy. The elastic dipole is minus the formation energy's slope in the strain, with the atoms' chemical potentials fixed. The relaxation volume is that energy's slope in the pressure, where 1 Å³ is 6.24 meV/GPa. It's the crystal's change of volume at a fixed number of sites. An atom's listed neighbours are only its nearest, and may leave out bonds that are over about a tenth longer. A charged defect's values depend on where its electrons go, and have the Fermi level tied to the valence band's top unless they name the conduction band. Where a strain splits either edge, dipoles and slopes take its mean. The barrier is the saddle's energy over the lowest form's, which needn't lie beside it, and leaves out the defect's formation. The migration dipole is the saddle's less the mean over the lowest form's orientations, and a positive migration volume means that pressure raises the barrier. Under biaxial strain the crystal is a film on the named plane with a free face, and under uniaxial stress a bar along the named direction with free sides, both by linear elasticity. Slopes are for the printed orientation under each equivalent plane or direction. The series takes at each sign the one that lowers the energy most, as if the defect could turn, and does so for the form and the saddle separately, so it gives the easiest copy of this hop, which needn't be enough for long-range travel. The barrier's slopes hold only while a strain splits the lowest form's orientations by less than kT.", "notes": ["This host's static permittivity grows quickly under tension, and its inverse is extrapolated linearly, so charged states' values there are less sure.", "This charge needn't be the stable one at a given Fermi level."], "host_crystal": {"space_group": "I4_1/amd", "a_b_c_Å": {"r²SCAN": [3.777, 3.777, 9.581], "HSE06": [3.759, 3.759, 9.586], "PBEsol": [3.77, 3.77, 9.553]}, "volume_per_atom_Å3": {"r²SCAN": 11.39, "HSE06": 11.29, "PBEsol": 11.31}, "bulk_modulus_GPa": {"r²SCAN": 189, "HSE06": 201, "PBEsol": 181}, "elastic_constants_in_r²SCAN_GPa": {"C11": 363, "C12": 159, "C13": 152, "C33": 209, "C44": 51, "C66": 65}, "band_gap_eV": {"r²SCAN": 2.52, "HSE06": 3.71, "PBEsol": 2.1}, "gap_under_pressure_meV_per_GPa": {"r²SCAN": -3.4, "HSE06": -1.3, "PBEsol": -7.5}}, "lowest_form": {"charge": 2, "net_spin_μB": 0, "structure_in_r²SCAN": {"point_group_within_0.1_Å": "mm2", "in_words": "One Zn lies between the sites, with 4 O at 1.95 to 1.99 Å, 1 O at 2.18 Å and 2 Ti at 2.80 to 2.81 Å.", "nearest_atoms_Å": ["Zn 0.00 0.00 0.00", "O 1.95 0.00 -0.09", "O -1.95 0.00 -0.09", "O 0.00 -1.80 -0.85", "O 0.00 1.80 -0.85", "O 0.00 0.01 2.18", "Ti -2.01 0.00 1.95", "Ti 2.01 0.00 1.96"]}, "Bader_charges_and_volumes_in_r²SCAN": "Zn +1.32 e and 8.8 Å³; the perfect host's O -1.19 e and 13.6 Å³; the perfect host's Ti +2.37 e and 6.9 Å³", "elastic_dipole_eV": {"r²SCAN": [17.2, 10.6, 7.2, 0.0, 0.0, 0.0], "HSE06": [17.6, 11.1, 7.3, 0.0, 0.0, 0.0], "PBEsol": [16.4, 10.0, 7.3, 0.0, 0.0, 0.0]}, "relaxation_volume_Å3": {"r²SCAN": 8.0, "HSE06": 8.0, "PBEsol": 8.0}, "relaxation_volume_with_the_Fermi_level_at_the_conduction_band_Å3": {"r²SCAN": 6.9, "HSE06": 7.6, "PBEsol": 5.6}}, "saddle": {"charge": 2, "net_spin_μB": 0, "structure_in_r²SCAN": {"point_group_within_0.1_Å": "2/m", "in_words": "One Zn lies between the sites, with 2 O at 1.93 Å, 4 O at 2.14 Å and 4 Ti at 2.63 to 2.64 Å.", "nearest_atoms_Å": ["Zn 0.00 0.00 0.00", "O 0.00 -1.04 1.62", "O 0.00 1.04 -1.62", "O 1.77 -0.93 -0.76", "O 1.77 0.93 0.77", "O -1.77 0.93 0.76", "O -1.77 -0.93 -0.77", "Ti 2.06 -1.03 1.29", "Ti 2.06 1.03 -1.28", "Ti -2.06 -1.03 1.28", "Ti -2.06 1.03 -1.29"]}, "Bader_charges_and_volumes_in_r²SCAN": "Zn +1.34 e and 8.4 Å³", "elastic_dipole_eV": {"r²SCAN": [20.6, 7.1, 11.2, -0.6, 0.0, 0.0], "HSE06": [21.3, 7.7, 11.5, -0.8, 0.0, 0.0], "PBEsol": [19.5, 6.9, 11.1, -0.6, 0.0, 0.0]}, "relaxation_volume_Å3": {"r²SCAN": 10.2, "HSE06": 10.1, "PBEsol": 10.4}, "relaxation_volume_with_the_Fermi_level_at_the_conduction_band_Å3": {"r²SCAN": 9.1, "HSE06": 9.7, "PBEsol": 8.0}}, "hop": {"largest_moves_between_its_ends": "Zn by (0.0, -1.9, -1.4) Å", "barrier_eV": {"r²SCAN": 0.65, "HSE06": 0.66, "PBEsol": 0.59}, "migration_dipole_eV": {"r²SCAN": [6.6, -6.8, 4.0, -0.6, 0.0, 0.0], "HSE06": [7.0, -6.6, 4.1, -0.8, 0.0, 0.0], "PBEsol": [6.3, -6.3, 3.8, -0.6, 0.0, 0.0]}, "migration_volume_Å3": {"r²SCAN": 2.2, "HSE06": 2.1, "PBEsol": 2.4}, "slopes_of_the_barrier": {"meV_per_%_of_biaxial_strain": {"(0 0 1)": {"r²SCAN": 60, "HSE06": 54, "PBEsol": 59}}, "meV_per_%_of_strain_under_uniaxial_stress": {"[1 0 0]": {"r²SCAN": -56, "HSE06": -60, "PBEsol": -49}, "[0 1 0]": {"r²SCAN": 105, "HSE06": 103, "PBEsol": 98}}}, "classical_rates_with_an_assumed_prefactor_of_1e13_per_s": {"at_400_°C": {"log10_of_hops_per_s": {"r²SCAN": 8.2, "HSE06": 8.1, "PBEsol": 8.6}, "factor_at_1_GPa_of_pressure": {"r²SCAN": 0.79, "HSE06": 0.8, "PBEsol": 0.77}, "range_of_the_methods_in_decades": 0.5}}}, "agreement_of_the_methods": "Each of the defect's volumes and slopes has 3 methods. Of the 8 that aren't close to zero, they agree on every sign, and their range is a median 11% of the largest size.", "series_in_r²SCAN": {"hydrostatic_pressure": {"volume_change_%": [-1.5, 0.0, 1.5], "pressure_GPa": [2.9, 0.0, -2.78], "lowest_form": {"mean_distance_from_Zn_to_its_5_nearest_O_Å": [2.005, 2.014, 2.023]}, "saddle": {"mean_distance_from_Zn_to_its_6_nearest_O_Å": [2.061, 2.07, 2.078]}, "barrier_eV": [0.685, 0.646, 0.608]}, "biaxial_strain_on_(0 0 1)": {"strain_%": [-2.0, -1.0, 0.0, 1.0, 2.0], "stress_GPa": [-5.89, -2.97, 0.0, 3.04, 6.17], "volume_change_per_unit_strain": 0.54, "lowest_form": {"mean_distance_from_Zn_to_its_5_nearest_O_Å": [2.007, 2.011, 2.014, 2.015, 2.016]}, "saddle": {"mean_distance_from_Zn_to_its_6_nearest_O_Å": [2.051, 2.061, 2.07, 2.08, 2.09]}, "barrier_eV": [0.518, 0.584, 0.646, 0.704, 0.759]}, "uniaxial_stress_along_[1 0 0]_unless_another_is_named": {"strain_%": [-1.0, 0.0, 1.0], "stress_GPa": [-2.46, 0.0, 2.42], "volume_change_per_unit_strain": 0.22, "lowest_form": {"direction": ["[0 1 0]", null, "[1 0 0]"], "mean_distance_from_Zn_to_its_5_nearest_O_Å": [2.012, 2.014, 2.012]}, "saddle": {"direction": ["[0 1 0]", null, "[1 0 0]"], "mean_distance_from_Zn_to_its_6_nearest_O_Å": [2.069, 2.07, 2.077]}, "barrier_eV": [0.581, 0.646, 0.634]}}, "run_times": ["r²SCAN relaxation and search for lower states of the perfect supercell, in the DFT code (162 atoms): 199 s on 8 vCPUs (AMD EPYC).", "r²SCAN relaxation and search for lower states, in the DFT code (163 atoms): 223 s on 8 vCPUs (AMD EPYC).", "r²SCAN relaxations and searches for lower states under strain of the perfect supercell, in the DFT code, 4 runs (162 atoms): 384 to 749 s each on 8 vCPUs (AMD EPYC).", "r²SCAN relaxations and searches for lower states under strain, in the DFT code (163 atoms): 8,449 s on 8 vCPUs (Intel Xeon).", "r²SCAN saddle search and search for lower states, in the DFT code (163 atoms): 1,174 s on 8 vCPUs (Intel Xeon).", "r²SCAN saddle searches and searches for lower states under strain, in the DFT code (163 atoms): 2,855 s on 8 vCPUs (Intel Xeon).", "HSE06 relaxation and search for lower states of the perfect supercell, in the DFT code (162 atoms): 39 s on one H200.", "HSE06 relaxation and search for lower states, in the DFT code (163 atoms): 37 s on one H100.", "HSE06 saddle search and search for lower states, in the DFT code (163 atoms): 36 s on one H100.", "PBEsol relaxation and search for lower states of the perfect supercell, in the DFT code (162 atoms): 100 s on 8 vCPUs (AMD EPYC).", "PBEsol relaxation and search for lower states, in the DFT code (163 atoms): 376 s on 8 vCPUs (Intel Xeon).", "PBEsol saddle search and search for lower states, in the DFT code (163 atoms): 157 s on 8 vCPUs (Intel Xeon)."]}